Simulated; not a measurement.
{"formula": "Sc2CuZn2", "space_group": "C2/m", "property": "orbital make-up of the electronic states", "method": {"name": "r²SCAN, with Löwdin's projections of the states", "program": "our DFT code", "known_error": "In our tests on 61 crystals, our DFT code and VASP agreed within 0.05 eV on a centre and 1 point on a share nine times in ten, but another choice of orbitals often changes a share by 10 to 60% of itself, and typically moves a centre by 0.1 eV, or by 0.3 for an early metal's d and 0.7 for a metal's p."}, "notes": ["Our DFT code projects the states on free atoms' orbitals, made orthogonal by Löwdin's method, and our own script averages over energy, so counts and shares are approximate.", "A shell's centre is the mean energy of the middle 80% of its filled states, over all its element's atoms, and its marks are the means around their 10% and 90% points. Its count includes its share of the bonds, so a formally empty shell has one too.", "In our tests against measurement (in arXiv:1505.05245 and arXiv:2007.11150), r²SCAN put the d states of Zn and Cd 1.6 to 3.2 eV too high.", "Energies are from the Fermi level, and states are counted down to −12 eV, or −17 for Sc 3d and Zn 3d. A shell may have gaps between its marks, so its centre is a mean and needn't be a level. Weight in a distant band can pull a mark far out, and the centre too.", "Densities of states are of both spins, and are converged to about 5%, except beside narrow peaks and in dips. Those at the Fermi level are averaged over about 0.1 eV, so beside a steep edge they take in its tail.", "The rest of the states lies in shells that aren't named, such as most elements' outer s, or in no orbital, as between the atoms. Most metals' empty p shells aren't projected on, so their neighbours' counts and shares take in part of that weight.", "The d shell of Sc is wide enough to take in part of the neighbours' states, so its weight in the filled states and at the Fermi level can be too high."], "structure": {"cell": {"a": 10.148, "b": 3.469, "c": 10.68, "beta": 111.29}, "sites": [["Sc", "4i", 0.0185, 0, 0.1749], ["Sc", "4i", 0.1939, 0, 0.6114], ["Cu", "4i", 0.309, 0, 0.1915], ["Zn", "4i", 0.335, 0, 0.96], ["Zn", "4i", 0.4669, 0, 0.6059]], "relaxed_in": "r²SCAN", "starting_structure": "a calculated one from the Alexandria database"}, "values": {"filled_shells": {"Sc 3d": {"electrons_per_atom": 2.0, "centre_eV": -1.58, "lower_mark_eV": -4.7, "upper_mark_eV": -0.2}, "Cu 3d": {"electrons_per_atom": 9.7, "centre_eV": -3.51, "lower_mark_eV": -4.0, "upper_mark_eV": -3.0}, "Zn 3d": {"electrons_per_atom": 9.9, "centre_eV": -7.37, "lower_mark_eV": -7.6, "upper_mark_eV": -7.1}}, "states_at_the_fermi_level_per_eV_per_atom": 0.71, "mean_states_per_eV_per_atom_in_ranges_from_the_fermi_level": {"−1.5 to 0 eV": 0.58, "−0.3 to 0 eV": 0.69, "0 to 0.3 eV": 0.83, "0 to 1.5 eV": 0.83}, "shares_at_the_fermi_level_percent": {"Sc 3d": 67, "Cu 3d": 2, "Zn 3d": 1, "the rest": 30}, "states_at_the_fermi_level_per_eV_per_atom_of_its_element": {"Sc 3d": 1.18, "Cu 3d": 0.084, "Zn 3d": 0.013}}, "ground_state": {"method": "r²SCAN", "program": "our DFT code", "energy_above_hull_meV_per_atom": 76, "magnetic_order": "none"}, "notes_on_the_results": {"notes": ["Within 1.5 eV of the Fermi level the density of states, per eV and atom and averaged over about 0.1 eV, is highest (1.07) at +0.45 eV. Within 1.5 eV of the Fermi level it is lowest (0.40) at −1.45 eV."]}, "run_times": {"this_property": ["Our DFT code, r²SCAN single point with density of states (10 atoms, 11×11×11 k-mesh, 20×20×20 k-mesh for the density of states): 2.4 min on 16 vCPUs (AMD EPYC)."]}}